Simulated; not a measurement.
{"formula": "C9H6O7Sr", "space_group": "P-1", "property": "band gap under pressure", "method": {"name": "r²SCAN+rVV10, from cells of slightly less and more volume with the shape and atoms relaxed, at 0 K", "program": "dft", "known_error": "In our tests of r²SCAN on nine mostly stiff crystals without moments, the gap's dE/d ln V was on average 1.0 eV from the measured one and its dE/dP 7 meV per GPa, though a soft crystal's error per GPa can be many times that."}, "notes": ["The remaining notes are on the crystal's structure and ground state.", "The gap in r²SCAN+rVV10 is typically 20 to 30% too narrow, by our tests."], "caution": "Some of these results are doubtful; see the notes after them.", "structure": {"cell": {"a": 6.704, "b": 6.841, "c": 10.723, "alpha": 88.6, "beta": 83.07, "gamma": 73.5}, "sites": [["Sr", "2i", 0.2372, 0.2536, 0.0523], ["H", "2i", 0.2221, 0.1862, 0.6275], ["H", "2i", 0.2734, 0.6892, 0.6064], ["H", "2i", 0.3296, 0.8629, 0.8279], ["H", "2i", 0.4197, 0.2257, 0.3197], ["H", "2i", 0.4111, 0.6215, 0.8139], ["H", "2i", 0.469, 0.3239, 0.5826], ["C", "2i", 0.0137, 0.7858, 0.149], ["C", "2i", 0.0115, 0.7506, 0.5012], ["C", "2i", 0.0572, 0.2172, 0.6175], ["C", "2i", 0.0862, 0.7732, 0.2764], ["C", "2i", 0.1355, 0.245, 0.3836], ["C", "2i", 0.2237, 0.7121, 0.5134], ["C", "2i", 0.2993, 0.7349, 0.2891], ["C", "2i", 0.3667, 0.7039, 0.4077], ["C", "2i", 0.454, 0.742, 0.1773], ["O", "2i", 0.0762, 0.2692, 0.2787], ["O", "2i", 0.0984, 0.6377, 0.0739], ["O", "2i", 0.1327, 0.0639, 0.8776], ["O", "2i", 0.3319, 0.2147, 0.4029], ["O", "2i", 0.3744, 0.397, 0.8378], ["O", "2i", 0.408, 0.8898, 0.1035], ["O", "2i", 0.4572, 0.7479, 0.8084]], "relaxed_in": "r²SCAN+rVV10", "starting_structure": "a measured one from the Crystallography Open Database"}, "values": {"gap_slope_with_pressure_meV_per_GPa": null, "gap_slope_with_log_volume_eV": null, "least_direct_gap_slope_with_log_volume_eV": null, "hydrostatic_bulk_modulus_GPa": 20.1}, "ground_state": {"method": "r²SCAN+rVV10", "program": "dft", "energy_above_hull_meV_per_atom": 132, "band_gap_eV": 3.43, "magnetic_order": "none"}, "notes_on_the_results": {"notes": ["With 2% less and more volume (steps of 0.02 in ln V), and the shape and atoms relaxed, the pressure changes by +0.42 and −0.38 GPa, which is a bulk modulus of 20.1 GPa. Each 1% of volume changes a by 0.59%, b by 0.61% and c by 0.03%, and the angles too.", "The r²SCAN+rVV10 gap changes by −19 meV when squeezed and by +28 meV when stretched. Those make no single slope. The squeezed side alone gives a dE/d ln V of 0.94 eV and the stretched side 1.41, and neither counts as a result.", "The least direct gap changes by −18 meV when squeezed and by +27 meV when stretched. Those make no single slope. The squeezed side alone gives a dE/d ln V of 0.89 eV and the stretched side 1.36, and neither counts as a result."]}, "run_times": {"this_property": ["r²SCAN+rVV10 relaxation in a fixed cell, 11 runs (46 atoms, 90 k-points): from 42 s (6 steps) to 81 s (8 steps) on 16 vCPUs (AMD EPYC), summing to 9.8 min.", "r²SCAN+rVV10 single point with band energies, 3 runs (46 atoms, 24 k-points, bands at 45 k-points): 12 to 15 s each on 16 vCPUs (AMD EPYC), summing to 40 s.", "Together these used 2.8 vCPU-hours."]}}